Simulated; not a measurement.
{"formula": "NaCl·2H2O", "space_group": "P2_1/c", "property": "large polarons", "method": {"name": "r²SCAN+rVV10, by Fröhlich's model and Feynman's solution of it, from the band masses, the Born charges and the vibrations at Γ, with the response to a field in r²SCAN", "program": "dft", "known_error": "In our tests on six simple semiconductors and halides, the electrons' coupling lay within 20% of the value that follows from measurements in five (listed by Devreese, arXiv:cond-mat/0004497) and was half of it in CuCl (whose measured phonon we took from memory), and holes, edges of d or f bands and compounds of Pb, Bi or Po weren't tested."}, "notes": ["Masses are in electron masses, at the polar phonons' energy from each band edge, and α is the Fröhlich coupling. The model leaves out short-range forces, which can trap a carrier whatever its α.", "Here k is in the reciprocal vectors of the cell that is given.", "The remaining notes are on the crystal's structure and ground state.", "The gap in r²SCAN+rVV10 is typically 20 to 30% too narrow, by our tests."], "values": {"electron_frohlich_coupling": 3.04, "electron_polaron_binding_meV": 141, "electron_polaron_mass_m_e": 0.9, "hole_frohlich_coupling": 15.4, "hole_polaron_binding_meV": null, "hole_polaron_mass_m_e": null, "mean_longitudinal_polar_phonon_meV": 45}, "structure": {"cell": {"a": 6.281, "b": 10.021, "c": 6.423, "beta": 115.24}, "sites": [["Na", "4e", 0.0183, 0.1692, 0.4535], ["O", "4e", 0.2156, 0.6785, 0.8296], ["O", "4e", 0.2319, 0.0101, 0.7345], ["H", "4e", 0.2248, 0.5874, 0.7798], ["H", "4e", 0.2527, 0.0418, 0.8856], ["H", "4e", 0.3744, 0.6955, 0.9451], ["H", "4e", 0.386, 0.5212, 0.2536], ["Cl", "4e", 0.2904, 0.122, 0.2159]], "relaxed_in": "r²SCAN+rVV10", "starting_structure": "a measured one from the Crystallography Open Database"}, "ground_state": {"method": "r²SCAN+rVV10", "program": "dft", "energy_above_hull_meV_per_atom": 6, "magnetic_order": "none"}, "notes_on_the_results": {"notes": ["ε∞ is 2.21 and ε₀ is 4.59, and 1/ε∞ − 1/ε₀, as a mean over directions, is 0.233. The longitudinal polar modes that screen most lie between 18 and 87 meV. One mean stands for them only roughly.", "Electrons, at Γ: the conductivity mass is 0.48, and α uses ⟨√m⟩² = 0.48. Summed over the polar modes, α is 3.04, and with a mean phonon of 45 meV the length √(ħ/2mω) is 13.4 Å. The polaron is bound by 141 meV, and its mass is 0.90.", "Holes, at a point near k = (0.32, 0, −0.2): the conductivity mass is 11, and α uses ⟨√m⟩² = 13. Summed over the polar modes, α is 15.42, and with a mean phonon of 45 meV the length √(ħ/2mω) is 2.6 Å. The polaron is bound by 1260 meV, and its mass is 14000. The polaron's binding and mass count as no value, since so strongly coupled a carrier may well trap itself and hop, which a large polaron's model doesn't describe. At Γ the valence bands are within 0.03 eV of this edge, which a parabola with that conductivity mass wouldn't be, so the holes' values are rough."]}, "run_times": {"this_property": ["r²SCAN+rVV10 finite-difference Γ-point phonons with their ground state (32 atoms, 32 k-points): 4.5 min on 16 vCPUs (Intel Xeon).", "r²SCAN DFPT permittivity and Born charges with their ground state (32 atoms, 32 k-points, further k-points of its own for the field's response): 18 s on 16 vCPUs (AMD EPYC).", "r²SCAN+rVV10 single point with band energies, 3 runs (32 atoms, 32 k-points): from 5 s (bands at 1 k-point) to 15 s (bands at 197 k-points) on 16 vCPUs, summing to 34 s.", "Together these used 87 vCPU-minutes."]}}